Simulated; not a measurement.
{"formula": "Nb2Co3Ga", "space_group": "P6_3/mmc", "property": "orbital make-up of the electronic states", "method": {"name": "r²SCAN, with Löwdin's projections of the states", "program": "our DFT code", "known_error": "In our tests on 61 crystals, our DFT code and VASP agreed within 0.05 eV on a centre and 1 point on a share nine times in ten, but another choice of orbitals often changes a share by 10 to 60% of itself, and typically moves a centre by 0.1 eV, or by 0.3 for an early metal's d and 0.7 for a metal's p."}, "notes": ["Our DFT code projects the states on free atoms' orbitals, made orthogonal by Löwdin's method, and our own script averages over energy, so counts and shares are approximate.", "A shell's centre is the mean energy of the middle 80% of its filled states, over all its element's atoms, and its marks are the means around their 10% and 90% points. Its count includes its share of the bonds, so a formally empty shell has one too.", "Energies are from the Fermi level, and states are counted down to −12 eV, or −17 for Nb 4d, Ga 4s and Ga 4p. A shell may have gaps between its marks, so its centre is a mean and needn't be a level. Weight in a distant band can pull a mark far out, and the centre too.", "Densities of states are of both spins, and are converged to about 5%, except beside narrow peaks and in dips. Those at the Fermi level are averaged over about 0.1 eV, so beside a steep edge they take in its tail.", "The rest of the states lies in shells that aren't named, such as most elements' outer s, or in no orbital, as between the atoms. Most metals' empty p shells aren't projected on, so their neighbours' counts and shares take in part of that weight.", "The remaining notes are on the crystal's structure and ground state.", "r²SCAN puts the magnetic metals Cr, Fe and Co too low in energy beside many of their compounds, so one that has been made can seem unstable, most of all where that element is among its competing phases.", "r²SCAN can give a metal moments that are too large, or that the real one lacks, and can choose the wrong order."], "values": {"filled_shells": {"Nb 4d": {"electrons_per_atom": 4.3, "centre_eV": -2.09, "lower_mark_eV": -4.9, "upper_mark_eV": -0.4}, "Co 3d": {"electrons_per_atom": 7.7, "centre_eV": -2.87, "lower_mark_eV": -4.6, "upper_mark_eV": -1.0}, "Ga 4s": {"electrons_per_atom": 1.2, "centre_eV": -7.55, "lower_mark_eV": -9.1, "upper_mark_eV": -2.9}, "Ga 4p": {"electrons_per_atom": 2.7, "centre_eV": -3.42, "lower_mark_eV": -6.0, "upper_mark_eV": -0.8}}, "states_at_the_fermi_level_per_eV_per_atom": 0.7, "mean_states_per_eV_per_atom_in_ranges_from_the_fermi_level": {"−1.5 to 0 eV": 0.97, "−0.3 to 0 eV": 0.89, "0 to 0.3 eV": 0.63, "0 to 1.5 eV": 0.93}, "shares_at_the_fermi_level_percent": {"Co 3d": 48, "Nb 4d": 37, "Ga 4p": 7, "the rest": 8}, "states_at_the_fermi_level_per_eV_per_atom_of_its_element": {"Nb 4d": 0.78, "Co 3d": 0.67, "Ga 4s": 0.015, "Ga 4p": 0.29}}, "structure": {"cell": {"a": 4.833, "c": 8.137}, "sites": [["Nb", "4f", "1/3", "2/3", 0.0695], ["Co", "6h", 0.8275, 0.655, 0.25], ["Ga", "2a", 0, 0, 0]], "relaxed_in": "r²SCAN", "starting_structure": "a calculated one from the Materials Project"}, "ground_state": {"method": "r²SCAN", "program": "our DFT code", "energy_above_hull_meV_per_atom": 55, "magnetic_order": "ferromagnetic"}, "notes_on_the_results": {"notes": ["Within 1.5 eV of the Fermi level the density of states, per eV and atom and averaged over about 0.1 eV, is highest (1.22) at +1.20 eV. Within 1.5 eV of the Fermi level it is lowest (0.62) at +0.10 eV."]}, "run_times": {"this_property": ["Our DFT code, r²SCAN single point with density of states (12 atoms, 405 k-points, 2,048-point k-mesh for the density of states, spin-polarised): 52 s on 16 vCPUs (Intel Xeon)."]}}